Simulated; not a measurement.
{"formula": "ZnGeP2", "space_group": "P-4m2", "property": "spin–orbit splittings at the band edges", "method": {"name": "r²SCAN with spin–orbit coupling", "program": "dft", "known_error": "In our tests on 11 semiconductors with no atom heavier than tellurium, r²SCAN's split-off energies were typically 5% under the measured ones (in Carrier and Wei, arXiv:cond-mat/0403409), while its gaps are usually too narrow, and its spin splittings have had only one test against measurement (Sakano et al., arXiv:1205.3005)."}, "notes": ["The bands, and so the gap, were made self-consistent with spin–orbit coupling, with no atom moved."], "caution": "The crystal's structure or ground state is in some doubt; see the notes after the results.", "structure": {"cell": {"a": 3.806, "c": 5.483}, "sites": [["Zn", "1a", 0, 0, 0], ["Ge", "1c", 0.5, 0.5, 0.5], ["P", "2g", 0, 0.5, 0.247]], "relaxed_in": "r²SCAN", "starting_structure": "a calculated one from the Materials Project"}, "values": {"r²SCAN_gap_without_the_coupling_eV": 0.45, "r²SCAN_gap_with_the_coupling_eV": 0.43, "valence_top_at": "Γ", "conduction_bottom_at": "R", "valence_spin_splitting_meV": 0, "valence_spin_splitting_coefficient_α_eV_Å": "under 0.05", "conduction_spin_splitting_meV": 0, "conduction_spin_splitting_coefficient_α_eV_Å": "under 0.05"}, "measured": ["Measured on ZnGeP2 (chalcopyrite, I-42d): band gap 2.2 eV (298 K).", "Measured on ZnGeP2 (I-42d): band gap 2.0 eV (single crystal, absorption edge and electroreflectance).", "Measured on ZnGeP2 (I-42d): band gap 2.2 eV."], "ground_state": {"method": "r²SCAN", "program": "dft", "energy_above_hull_meV_per_atom": 28, "magnetic_order": "none"}, "notes_on_the_results": {"notes": ["Without the coupling, the valence edge at Γ has three levels within 268 meV. With it, the second pair of levels there lies 34 meV lower than the first, and the third 291 meV lower. The closest fit to one threefold level has a split-off energy of 56 meV. That doesn't count as a value, since unrelated levels can fit an energy so far under their spread by chance.", "Without the coupling, the conduction edge isn't a threefold level that lies clear of the other bands, so it gets no split-off energy.", "Spins at the valence edge: the band's two branches lie within 1 meV of each other. Near Γ they have no splitting that is linear in k, or one with a coefficient under 0.05 eV Å. The fit gives about 0.013, which is too small to be resolved here.", "Spins at the conduction edge: the band's two branches lie within 1 meV of each other. Near R they have no splitting that is linear in k, or one with a coefficient under 0.05 eV Å. The fit gives about 0.035, which is too small to be resolved here.", "The remaining notes are on the crystal's structure and ground state.", "The crystal lies 28 meV per atom above another structure of this formula, a measured one (COD 2310649) in space group I-42d.", "In r²SCAN, a gap as narrow as this crystal's is often half the real one, or less."]}, "run_times": {"this_property": ["r²SCAN+SOC single point with band energies (4 atoms, 245 k-points, with a search for the band edges over many further k-points): 9 s on 16 vCPUs (AMD EPYC)."]}}